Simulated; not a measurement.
{"formula": "BaAlSi", "space_group": "P6_3/mmc", "property": "Bader charges", "method": {"name": "r²SCAN, with Bader's analysis of the density", "program": "our DFT code", "known_error": "In our tests on over 100 crystals, our DFT code's and VASP's mean charges of an element differed by 0.01 e in the median, and by about 0.3 e at most, in perchlorates, where our DFT code's match a calculation with all the electrons."}, "notes": ["A Bader charge is not an oxidation state: in a salt it's usually smaller, and in an alloy it also counts how the atoms share the space.", "Our own script averages the atoms' charges, and gives any maximum of the density on a bond between two like atoms of a non-metal or metalloid to those atoms.", "Electrons between the atoms, as in an electride, count as an atom's unless the density has a maximum there."], "structure": {"cell": {"a": 4.304, "c": 20.839}, "sites": [["Ba", "2a", 0, 0, 0], ["Ba", "2b", 0, 0, 0.25], ["Al", "4f", "1/3", "2/3", 0.1255], ["Si", "4f", "1/3", "2/3", 0.6245]], "relaxed_in": "r²SCAN", "starting_structure": "a calculated one from the Alexandria database"}, "values": {"mean_charges_e": {"Ba": 1.16, "Al": 1.15, "Si": -2.3}, "mean_basin_volumes_Å3": {"Ba": 29.4, "Al": 15.6, "Si": 38.6}}, "ground_state": {"method": "r²SCAN", "program": "our DFT code", "energy_above_hull_meV_per_atom": 0, "magnetic_order": "none"}, "run_times": {"this_property": ["Our DFT code, r²SCAN single point with Bader charges (12 atoms, 432 k-points): 17 s on 4 vCPUs (AMD EPYC)."]}}